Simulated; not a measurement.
{"formula": "GaS", "space_group": "P6_3/mmc", "property": "an insulator's onset of absorption, refractive index and limiting solar efficiency", "method": {"name": "an absorption spectrum, starting from the crystal as relaxed in r²SCAN+rVV10", "program": "dft", "settings": {"gap": "G0W0", "wavelength": 589, "thickness": 500}, "run_in": "r²SCAN+rVV10", "by_quantity": ["optical gap: r²SCAN+rVV10 with independent particles and G₀W₀'s gap, where absorption reaches 1 per μm; by direct transitions alone, 0.50 eV above the indirect gap", "band gap: G₀W₀ from r²SCAN", "birefringence: r²SCAN+rVV10 with independent particles and G₀W₀'s gap, at 589 nm; in size", "birefringence: r²SCAN+rVV10 with independent particles and G₀W₀'s gap, at long wavelengths; in size", "electronic permittivity: r²SCAN+rVV10 with independent particles and G₀W₀'s gap; a mean over directions", "refractive index: r²SCAN+rVV10 with independent particles and G₀W₀'s gap, at 589 nm; a mean over directions", "refractive index: r²SCAN+rVV10 with independent particles and G₀W₀'s gap, at long wavelengths; a mean over directions"], "in_general": "Direct transitions are summed as independent particles, usually on r²SCAN's bands, and all are moved by one shift, to the chosen method's least direct gap. Excitons, local fields, phonons and spin–orbit coupling are left out. Abbe numbers are typically a quarter too high, and absorption near the edge is often only half the measured. The DFT code gives the shifted dielectric function and the gap's transitions, from few k-points, since it interpolates by k·p theory. Our own scripts work out the absorption, indices, Kane energy and a film's limiting efficiency under NREL's ASTM G173 spectrum.", "caveats": ["A shift to G₀W₀'s gap, with no excitons to draw the absorption back down, tends to make the index and its dispersion too low, most where the gap is wide."]}, "notes": ["Local fields would lower the index and the absorption most for light polarised perpendicular to its layers.", "A shift to G₀W₀'s gap, with no excitons to draw the absorption back down, tends to make the index and its dispersion too low, most where the gap is wide. Our tests of the index and the Abbe number were with HSE06's gap."], "structure": {"cell": {"a": 3.579, "c": 15.565}, "sites": [["Ga", "4f", "1/3", "2/3", 0.1717], ["S", "4f", "1/3", "2/3", 0.6029]], "relaxed_in": "r²SCAN+rVV10", "starting_structure": "a measured one from the Crystallography Open Database"}, "values": {"photon_energy_at_which_absorption_reaches_1_per_μm_in_eV": "3.27 (by direct transitions alone, 0.50 eV above the indirect gap)", "height_of_the_onset_of_absorption_above_the_band_gap_in_eV": 0.5, "Kane_energy_of_the_transition_across_the_least_direct_gap_in_eV": 2.72, "spread_of_the_onset_of_absorption_between_polarisations_in_eV": 0.98, "absorption_coefficient_at_589_nm_in_per_μm": 0, "limiting_solar_efficiency_of_a_film_500_nm_thick_in_%": 1.9, "refractive_index_at_589_nm": 2.54, "refractive_index_at_589_nm_if_that_lies_below_the_direct_gap": 2.54, "long-wave_refractive_index_by_independent_particles": 2.43, "electronic_permittivity_by_independent_particles": 5.89, "birefringence_at_589_nm": 0.034, "birefringence_at_589_nm_if_that_lies_below_the_direct_gap": 0.034, "long-wave_birefringence_by_independent_particles": 0.049, "Abbe_number": 17.3, "band_gap_by_G₀W₀_to_which_the_spectrum_is_moved_in_eV": 2.76}, "notes_on_the_results": {"notes": ["Optical spectrum by independent particles, in the DFT code with r²SCAN+rVV10, without excitons, local fields, phonons or spin–orbit coupling. Every transition is moved up by 0.89 eV, which makes the least direct gap the same as in G₀W₀ from r²SCAN, 3.13 eV. The band gap in G₀W₀ from r²SCAN is 2.76 eV, and without phonons nothing is absorbed between the two.", "The transition across r²SCAN+rVV10's least direct gap, at Γ, is allowed: its Kane energy 2|p|²/m is 2.72 eV, as a mean over polarisations (0.00 across c and 8.2 along c).", "Averaged over polarisations, absorption reaches 1 per μm (10⁴ cm⁻¹) at 3.27 eV, which is 0.50 eV above the band gap of 2.76 eV, and 10 per μm at 4.35 eV. At 589 nm (2.10 eV) there is none.", "Some polarisation reaches 1 per μm at 3.15 eV, and at 4.13 eV all of them do, a spread of 0.98 eV. By axis, it is first reached at 4.13 eV across c and 3.15 eV along c.", "Up to 10 eV, the mean ε₂ has peaks of 8.7 at 5.2 eV, 17 at 6.5 eV and 8.8 at 8.6 eV.", "With the ions held, the mean permittivity is 5.89 in the static limit, for a long-wave index of 2.43 and a birefringence of 0.049. At 589 nm the mean refractive index is 2.54 (2.55 across c and 2.52 along c), with a birefringence of 0.034. The mean index rises by 0.0890 from 656 to 486 nm, for an Abbe number of 17.3.", "Sunlight (AM1.5G) offers 3.4 mA/cm² above the band gap of 2.76 eV, of which a film 500 nm thick on a mirror, with no reflection at its front, absorbs 0.9 by direct transitions. With only the radiative loss of a perfect absorber with that gap, the film's efficiency would be 1.9%."]}, "run_times": {"this_calculation": ["G₀W₀@r²SCAN quasiparticle energies with their ground state, 5 runs (8 atoms): from 24 s (16 k-points, 430 bands, 100 eV screening cutoff) to 7.7 min (12 k-points, 885 bands, 165 eV screening cutoff) on 4 vCPUs (Intel Xeon), summing to 13 min.", "G₀W₀@r²SCAN quasiparticle energies with their ground state (8 atoms, 12 k-points, 1,698 bands, 260 eV screening cutoff): 26 min on 16 vCPUs (Intel Xeon).", "r²SCAN+rVV10 single point with band energies (8 atoms, 98 k-points, bands at 10 k-points): 5 s on 4 vCPUs (Intel Xeon).", "r²SCAN+rVV10 single point with independent-particle optics, 2 runs (8 atoms, 128 k-points): 8 s (1 k-point for the optics, 14 empty bands) and 2.0 min (34 empty bands) on 4 vCPUs (Intel Xeon).", "Together these used 7.9 vCPU-hours."]}}